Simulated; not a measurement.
{"formula": "La2Co", "space_group": "Pnma", "property": "plasma frequency and Fermi velocity", "method": {"name": "r²SCAN", "program": "The DFT code and BoltzTraP2 26.3.1", "known_error": "In our tests on 28 metals, its plasma frequencies missed the measured ones by 13% in the median and were mostly too high, most of all in the magnets Fe and FeSn, at 1.7 and 2.6 times the measured."}, "notes": ["BoltzTraP2 interpolated the bands from 756 irreducible k-points. The sums over the Fermi surface are at 300 K, without spin–orbit coupling. The plasma frequency is Drude's, unscreened. All electrons are taken to have one mean free path λ, which isn't calculated. Correlations that make electrons heavier are left out.", "The remaining notes are on the crystal's structure and ground state.", "r²SCAN puts the magnetic metals Cr, Fe and Co too low in energy beside many of their compounds, so one that has been made can seem unstable, most of all where that element is among its competing phases."], "caution": "The crystal's structure or ground state is in some doubt; see the notes after the results.", "structure": {"cell": {"a": 7.034, "b": 5.44, "c": 8.309}, "sites": [["La", "4c", 0.0268, 0.25, 0.1563], ["La", "4c", 0.119, 0.25, 0.6114], ["Co", "4c", 0.2489, 0.25, 0.9539]], "relaxed_in": "r²SCAN", "starting_structure": "a calculated one from the Open Quantum Materials Database"}, "values": {"plasma_frequency_eV": 2.81, "rms_fermi_velocity_1e5_m_per_s": 3.04, "resistivity_times_mean_free_path_1e-16_ohm_m2": 20.4, "lowest_plasma_frequency_eV": 2.7, "highest_plasma_frequency_eV": 2.89, "resistivity_times_mean_free_path_along_best_axis_1e-16_ohm_m2": 18.8, "resistivity_times_mean_free_path_along_worst_axis_1e-16_ohm_m2": 24.3}, "ground_state": {"method": "r²SCAN", "program": "dft", "energy_above_hull_meV_per_atom": 30, "magnetic_order": "none"}, "notes_on_the_results": {"notes": ["The plasma frequency is 2.89 eV along c, 2.83 along b and 2.70 along a, with a root mean square of 2.81. On their own k-mesh, these sums have 0.87 states per eV and atom at the Fermi level.", "The resistivity times λ is 18.8 × 10⁻¹⁶ Ω m² along b, 19.1 along c and 24.3 along a, with a harmonic mean of 20.4.", "The remaining notes are on the crystal's structure and ground state.", "Learned potentials relaxed some other structures of this formula and put them higher, and DFT didn't calculate them, so one may still be lower."]}, "run_times": {"this_property": ["r²SCAN single point with band energies, 7 runs (12 atoms, 144 k-points): from 15 s (bands at 54 k-points) to 67 s (bands at 756 k-points) on 16 vCPUs (AMD EPYC), summing to 3.8 min.", "BoltzTraP2, band interpolation and Boltzmann transport, 4 runs (12 atoms, 8 bands): from 3 s (54 irreducible k-points) to 8 s (756 irreducible k-points) on 4 vCPUs (AMD EPYC), summing to 18 s.", "Together these used 61 vCPU-minutes."]}}